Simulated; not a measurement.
{"formula": "Ba2AcSbO6", "space_group": "R-3", "property": "spin–orbit splittings at the band edges", "method": {"name": "r²SCAN with spin–orbit coupling", "program": "dft", "known_error": "In our tests on 11 semiconductors with no atom heavier than tellurium, r²SCAN's split-off energies were typically 5% under the measured ones (in Carrier and Wei, arXiv:cond-mat/0403409), while its gaps are usually too narrow, and its spin splittings have had only one test against measurement (Sakano et al., arXiv:1205.3005)."}, "notes": ["The bands, and so the gap, were made self-consistent with spin–orbit coupling, with no atom moved.", "The crystal has an inversion, which with time reversal keeps every level twofold, so no band's spins are split.", "Coordinates of k are in the reciprocal axes of the conventional cell.", "The remaining notes are on the crystal's structure and ground state.", "The gap in r²SCAN is typically 20 to 30% too narrow, by our tests.", "With spin–orbit coupling a gap in r²SCAN is usually too narrow, so it needn't be nearer the real one than the gap without."], "caution": "The crystal's structure or ground state is in some doubt; see the notes after the results.", "values": {"r²SCAN_gap_without_the_coupling_eV": 4.53, "r²SCAN_gap_with_the_coupling_eV": 4.41, "valence_top_at": "zone-boundary point k = (0.5, 0, 0.5)", "conduction_bottom_at": "Γ", "valence_spin_splitting_meV": 0, "valence_spin_splitting_coefficient_α_eV_Å": 0, "conduction_spin_splitting_meV": 0, "conduction_spin_splitting_coefficient_α_eV_Å": 0}, "structure": {"cell": {"a": 6.241, "c": 14.925}, "sites": [["Ba", "6c", 0, 0, 0.2542], ["Ac", "3a", 0, 0, 0], ["Sb", "3b", 0, 0, 0.5], ["O", "18f", 0.0391, 0.4569, 0.244]], "relaxed_in": "r²SCAN", "starting_structure": "a guess, made by putting other elements into another crystal's structure, and relaxing or resizing it with learned potentials"}, "ground_state": {"method": "r²SCAN", "program": "dft", "energy_above_hull_meV_per_atom": 0, "magnetic_order": "none"}, "notes_on_the_results": {"notes": ["Without the coupling, neither edge is a threefold level that lies clear of the other bands, so no split-off energy is given.", "The remaining notes are on the crystal's structure and ground state.", "Learned potentials relaxed some other structures of this formula and put them higher, and DFT didn't calculate them, so one may still be lower."]}, "run_times": {"this_property": ["r²SCAN+SOC single point with band energies (10 atoms, 4×4×4 k-mesh, with a search for the band edges over many further k-points): 44 s on 16 vCPUs (AMD EPYC)."]}}